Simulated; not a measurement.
{"formula": "Ga3AlSb4", "space_group": "P-43m", "property": "Mössbauer parameters", "of": {"nucleus": "121Sb"}, "method": {"name": "r²SCAN+rVV10", "program": "dft", "known_error": "In our tests its isomer shifts missed 16 measured ones by 0.5 mm/s on average, and its quadrupole couplings missed 83 measured ones of various elements, three of them Sb's, by 10% in the median."}, "notes": ["The parameters are for atoms at rest. Velocities are for the γ ray of 37.13 keV. The coupling is eQVzz, for the ground level's tabulated quadrupole moment Q of −543 mb (Stone, IAEA, INDC(NDS)-0833, 2021).", "The isomer shift is against InSb, from the density at the nucleus by a straight line that is fitted to the measured shifts of 16 sites. In our tests that line put InSb itself at +0.47 mm/s, and not at zero. How well it ranks similar crystals hasn't been tested.", "Spin–orbit coupling is left out, which can move the gradients at and beside Sb. In our tests it moved some heavy elements' by next to nothing, and Bi's in Bi₂Se₃ by over half.", "The remaining notes are on the crystal's structure and ground state.", "Without spin–orbit coupling, a narrow gap in r²SCAN+rVV10 of a compound of Sb, Te, Hg or Tl can be too wide as well as too narrow.", "With spin–orbit coupling a gap in r²SCAN+rVV10 is usually too narrow, so it needn't be nearer the real one than the gap without."], "values": {"sites": {"Sb": {"isomer_shift_mm_per_s": 0.92, "quadrupole_coupling_mm_per_s": 2.82, "Vzz_1e21_V_per_m2": -6.44, "asymmetry": 0, "Vzz_axis": "along ⟨111⟩ (towards a neighbouring Al)"}}}, "structure": {"cell": {"a": 6.119}, "sites": [["Ga", "3c", 0, 0.5, 0.5], ["Al", "1a", 0, 0, 0], ["Sb", "4e", 0.2507, 0.2507, 0.2507]], "relaxed_in": "r²SCAN+rVV10", "starting_structure": "an ordered model of a disordered alloy, made by putting other elements into a structure from the Materials Project or the Crystallography Open Database and relaxing it with the learned potential PET-OMat"}, "ground_state": {"method": "r²SCAN+rVV10", "program": "dft", "energy_above_hull_meV_per_atom": 2, "magnetic_order": "none"}, "notes_on_the_results": {"notes": ["By Löwdin's projections, Sb's valence shell holds 1.41 s and 3.42 p electrons, of which the p orbital along the axis of Vzz holds 1.18 electrons, and the two across it 1.12 each on average. These counts move charge from anions to cations, so they compare only between sites with like neighbours, and to about 0.03 electron. In our tests an imbalance of under 0.2 electron followed the gradient poorly. In a few test crystals an s electron was worth about −19 mm/s of shift, and a p electron +1."]}, "run_times": {"this_property": ["r²SCAN+rVV10 single point with electric field gradients (8 atoms, 256 k-points): 8 s on 4 vCPUs (AMD EPYC).", "r²SCAN+rVV10 single point (8 atoms, 256 k-points): 13 s on 4 vCPUs (AMD EPYC).", "Together these used 84 vCPU-seconds."]}}